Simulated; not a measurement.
{"series": "Loss of NCO from MH(NCO) as a radical, in the gas", "what_changes": "the central atom, M", "about": "These values are gathered from the members' own records, and the series may have further members that aren't given here. A pair of members is compared in the methods that have both. The methods disagree on it if two put it in opposite orders, each by more than any stated margin, and it's otherwise too close to tell if one is within that margin. Signs are counted likewise. A percentage is null where the mean size is within the margin. Agreement between methods doesn't show that they're right.", "quantities": [{"quantity": "the reaction's enthalpy at 298 K, in kJ/mol", "methods_and_checks": ["Single points, in Gaussian bases, on PBE0-D3(BJ) structures, with shared vibrational and spin–orbit terms. CCSD(T) is in a triple-zeta basis, with MP2's correction to quadruple zeta. A member may never have been made. The check that follows covers only the members that are marked as within it. On 36 measured main-group bond enthalpies (nearly all to H, halogens or alkyls, and none of them to Ga or In), ωB97M-V is off by a mean of 10 kJ/mol (3.1%), and passes the marks that were set beforehand."], "members": [{"member": "SeH(NCO)", "ωB97M-V": 239.2, "PBE0-D3(BJ)": 247.8, "r²SCAN-D4": 236.6, "ωB97M(2)": 249.6, "CCSD(T)": 239.3}, {"member": "TeH(NCO)", "note": "TeH has a degenerate ground state, whose spin–orbit lowering (about 22 kJ/mol to first order) is treated only roughly, and may be missed in part or wholly. Every method shares that error.", "ωB97M-V": 231.7, "PBE0-D3(BJ)": 238.5, "r²SCAN-D4": 227.3, "ωB97M(2)": 242.3, "CCSD(T)": 234.2}], "agreement": {"margin": 4.0, "all methods": {"on_each_member's_sign": {"agree": 2, "disagree": 0}, "on_each_pair's_order": {"agree": 1, "disagree": 0}}, "PBE0-D3(BJ) against ωB97M-V": {"on_each_member's_sign": {"agree": 2, "disagree": 0}, "on_each_pair's_order": {"agree": 1, "disagree": 0}, "mean_difference": 7.7, "mean_absolute_difference_as_percent_of_the_mean_size": 3.3, "mean_absolute_difference_in_changes_between_members_as_percent_of_their_mean_size": 24.0}, "r²SCAN-D4 against ωB97M-V": {"on_each_member's_sign": {"agree": 2, "disagree": 0}, "on_each_pair's_order": {"agree": 1, "disagree": 0}, "mean_difference": -3.5, "mean_absolute_difference_as_percent_of_the_mean_size": 1.5, "mean_absolute_difference_in_changes_between_members_as_percent_of_their_mean_size": 24.0}, "ωB97M(2) against ωB97M-V": {"on_each_member's_sign": {"agree": 2, "disagree": 0}, "on_each_pair's_order": {"agree": 1, "disagree": 0}, "mean_difference": 10.5, "mean_absolute_difference_as_percent_of_the_mean_size": 4.5, "mean_absolute_difference_in_changes_between_members_as_percent_of_their_mean_size": 2.7}, "CCSD(T) against ωB97M-V": {"on_each_member's_sign": {"agree": 2, "disagree": 0}, "on_each_pair's_order": {"agree": 1, "disagree": 0}, "mean_difference": 1.3, "mean_absolute_difference_as_percent_of_the_mean_size": 0.6, "mean_absolute_difference_in_changes_between_members_as_percent_of_their_mean_size": 32.0}}}, {"quantity": "the length of the bond that breaks, in Å", "methods_and_checks": ["Relaxed in PBE0-D3(BJ), in the DFT code. On 33 measured gas-phase bond lengths, PBE0-D3(BJ) is off by a mean of 0.009 Å (0.5%), and passes the marks that were set beforehand."], "members": [{"member": "SeH(NCO)", "PBE0-D3(BJ)": 1.833}, {"member": "TeH(NCO)", "PBE0-D3(BJ)": 2.007}]}]}